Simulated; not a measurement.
{"formula": "NaCa2NpO6", "space_group": "R3", "property": "band gap", "method": {"name": "HSE06, without phonons or spin–orbit coupling, but for the values that name the coupling", "program": "dft", "known_error": "In our three tests on gaps that end in an empty f level, HSE06 without spin–orbit coupling lay 0 to 1.1 eV above the measured optical gap."}, "notes": ["The change that spin–orbit coupling makes to the gap is from HSE06 made self-consistent with it.", "Coordinates of k are in the reciprocal axes of the conventional cell."], "values": {"band_gap_eV": 3.28, "gap_type": "indirect, but nearly direct", "valence_top_at": "zone-boundary point k = (0, 0, 1.5)", "conduction_bottom_at": "zone-boundary point k = (0.5, 0, 0.5)", "least_direct_gap_eV": 3.29, "least_direct_gap_at": "zone-boundary point k = (0.5, 0, 0.5)", "band_gap_with_spin_orbit_eV": 2.89, "least_direct_gap_with_spin_orbit_eV": 2.9}, "structure": {"cell": {"a": 5.788, "c": 14.917}, "sites": [["Na", "3a", 0, 0, 0], ["Ca", "3a", 0, 0, 0.2147], ["Ca", "3a", 0, 0, 0.7275], ["Np", "3a", 0, 0, 0.5142], ["O", "9b", 0.0101, 0.7337, 0.5979], ["O", "9b", 0.0546, 0.3472, 0.1117]], "relaxed_in": "r²SCAN", "starting_structure": "a calculated one from the Alexandria database"}, "ground_state": {"method": "r²SCAN", "program": "dft", "energy_above_hull_meV_per_atom": 53, "band_gap_eV": 1.53, "band_gap_with_spin_orbit_eV": 1.19, "magnetic_order": "none"}, "run_times": {"this_property": ["HSE06 single point with band energies, 2 runs (10 atoms): 17 s (3×3×3 k-mesh, bands at 4 k-points) and 20 s (4×4×4 k-mesh, bands at 2 k-points) on 16 vCPUs (AMD EPYC).", "HSE06+SOC single point with band energies (10 atoms, 3×3×3 k-mesh, bands at 4 k-points): 64 s on 16 vCPUs (AMD EPYC).", "Together these used 27 vCPU-minutes."]}}